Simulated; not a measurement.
{"formula": "La3Mg2Pd3In", "space_group": "Amm2", "property": "Bader charges", "method": {"name": "r²SCAN, with Bader's analysis of the density", "program": "our DFT code", "known_error": "In our tests on over 100 crystals, our DFT code's and VASP's mean charges of an element differed by 0.01 e in the median, and by about 0.3 e at most, in perchlorates, where our DFT code's match a calculation with all the electrons."}, "notes": ["Sites are numbered by element in the order of the structure's list, and are given only where an element's atoms differ by 0.05 e or more.", "A Bader charge is not an oxidation state: in a salt it's usually smaller, and in an alloy it also counts how the atoms share the space.", "Our own script averages the atoms' charges, and gives any maximum of the density on a bond between two like atoms of a non-metal or metalloid to those atoms.", "Electrons between the atoms, as in an electride, count as an atom's unless the density has a maximum there."], "structure": {"cell": {"a": 4.165, "b": 13.459, "c": 7.755}, "sites": [["La", "2a", 0, 0, 0], ["La", "4d", 0, 0.206, 0.3658], ["Mg", "4e", 0.5, 0.1172, 0.6933], ["Pd", "2a", 0, 0, 0.587], ["Pd", "4e", 0.5, 0.1668, 0.0761], ["In", "2b", 0.5, 0, 0.3418]], "relaxed_in": "r²SCAN", "starting_structure": "a calculated one, made by putting other elements into a structure from the Materials Project or the Crystallography Open Database and relaxing it with the learned potential PET-OMat"}, "values": {"mean_charges_e": {"La": 1.35, "Mg": 1.26, "Pd": -2.04, "In": -0.43}, "charges_of_unlike_sites_e": {"Pd1": -2.35, "Pd2": -1.89}, "mean_basin_volumes_Å3": {"La": 24.1, "Mg": 9.4, "Pd": 33.4, "In": 26.3}}, "ground_state": {"method": "r²SCAN", "program": "our DFT code", "energy_above_hull_meV_per_atom": 1, "magnetic_order": "none"}, "run_times": {"this_property": ["Our DFT code, r²SCAN single point with Bader charges (9 atoms, 420 k-points): 77 s on 4 vCPUs (AMD EPYC)."]}}